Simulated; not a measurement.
{"step": "Ti(N(CH3)2)Cl2* → Ti(N(CH3)2)Cl* + Cl*", "face": "C54-TiSi₂(111)", "about": "Part of a network of reactions for the thermal atomic layer deposition of TiSi2 on itself. The slab was cut from the crystal at rev-vdW-DF2's lattice (a = 4.805, b = 8.267, c = 8.541 Å), and is 6.9 Å thick, with its lowest 42% of atoms held and Si outermost. In rev-vdW-DF2 it had the lowest surface energy of 26 endings of 9 low-index faces that aren't polar, each in its smallest cell, at chemical potentials midway between those of the film's equilibria with its two neighbouring solids. In rev-vdW-DF2's tests of this slab with Cl, CO and an adatom, a finer k-mesh than the energies' moved an energy of adsorption by up to 0.01 eV (1.1%), a wider cell (where the site was the same) by 0.006 eV (0.5%), and more held layers by 0.04 eV (3.5%), where the percentages are of those energies' mean size. The film is taken to be this form of the crystal, though it may grow in another, or be amorphous.", "method": "Plane-wave PAW DFT in our DFT code. rev-vdW-DF2 made the structures and vibrations, from starts that learned potentials proposed, and r²SCAN+rVV10, optB88-vdW and RPBE are single points on those structures. optB88-vdW is close kin to rev-vdW-DF2, so their agreement shows little, and RPBE has no dispersion, so it binds large fragments too weakly. A star marks what is adsorbed. Each fragment is alone in its cell on a clean face, where a film that grows is crowded and rough. Energies are electronic, with no zero-point energy unless they say so. The slab is Ti24Si48, with its lowest 30 atoms held, in a cell of 1.36 nm² by 25 Å, with a dipole correction. Its k-mesh is 2×2 shifted for structures and 3×3 for energies, which are extrapolated from a Gaussian smearing of 0.2 eV. Each energy had a search for lower electronic states. rev-vdW-DF2's also tested for a magnet, and the other methods have spin only where it found one. Wavenumbers are with the slab held still, so by the reduced mass the stretch of a bond to one of its atoms is too low, by up to about half where that atom is much the lighter. Reactants and products are each at their lowest found, and apart, from runs that aren't among those timed here. Atoms count as bonded within 1.22 times the sum of their covalent radii plus 0.1 Å, and hollows of different stacking aren't told apart.", "search": "The learned potential PET-MAD began 18 scans and 40 guesses with the bonds half made, and refined the lowest, which it also tried at 24 other places. Another learned potential climbed from 32 copies of the lowest tops. DFT tried 4 of the lowest paths, and a lower one may exist. Moves between sites and conformers are taken to be faster than the step. One calculator jumped between all these structures, which is the likely cause of any warning on its trajectory's energy.", "known_errors": ["Against 15 barriers of small molecules on Ru, Rh, Ir and NiAl, derived from measurements (three are those of functionals that match molecular beams, one of them RPBE), the mean absolute error was 0.41 eV (46% of the mean size) in rev-vdW-DF2, 0.50 (55%) in r²SCAN+rVV10, 0.35 (39%) in optB88-vdW and 0.16 (18%) in RPBE. On average rev-vdW-DF2 put the 7 from the gas 0.56 eV (77%) too low, the 5 splittings on the surface 0.29 eV (31%) too low and the 3 recombinations 0.28 eV (22%) too high. In rev-vdW-DF2, 29 differences between them of over 0.2 eV (0.87 on average) were 58% off, and 86% had the right sign. So rev-vdW-DF2 missed our pass mark (0.2 eV and 25%, with differences under 50% off and 85% right in sign). RPBE met it. Trends between faces are barely tested. No measured case had a halogen, a precursor or a large ligand, or was on Mo or a silicide.", "In all 26 whole reactions that were checked against tabulated enthalpies (of metal halides, carbonyls and RuO₄), all four methods put the way from the gaseous precursor to the film too far uphill, by a mean 1.6 to 1.9 eV a molecule (47% to 57% of the mean size). Their spread doesn't show this error, and how it's shared among the steps is unknown.", "A random 162 steps were searched again on PET-MAD alone, about three times as hard and from another seed. In rev-vdW-DF2 its top was over 0.1 eV lower (about 14% of a typical barrier) in 24, and that much higher in 11. Only 10 of the lower ones were converged saddles that lead to the products, and those were at most 0.5 eV lower.", "As a test of the program alone, VASP made r²SCAN+rVV10 single points on the same structures for 1099 steps of smaller fragments without spin. Its barriers differed from our DFT code's by a mean 0.004 eV (0.6% of their mean size), and by at most 0.03."], "outcome": "The top is a saddle that was converged on DFT's forces, with a negative curvature along its mode. DFT relaxations from its two sides gave the structures before and after it. Those could stop at 0.05 eV/Å, so either may be a shelf and no true minimum.", "top_above_the_reactants_eV": {"rev-vdW-DF2": 0.45, "r²SCAN+rVV10": 0.5, "optB88-vdW": 0.49, "RPBE": 0.39, "range": "0.11 eV, 24% of their mean size (0.05 eV without RPBE)"}, "reaction_energy_eV": {"rev-vdW-DF2": 0.28, "r²SCAN+rVV10": 0.3, "optB88-vdW": 0.36, "RPBE": 0.25, "range": "0.11 eV, 37% of their mean size (0.08 eV without RPBE)", "signs": "agree"}, "rates": {"about": "By transition-state theory, at kT/h over the highest in free energy of the top and the two sides, with no tunnelling, diffusion or count of equivalent paths. Where two fragments meet, a constant is per site, and is to be multiplied by both coverages. The adsorbate's atoms vibrate harmonically on a rigid slab, with imaginary modes and those under 50 cm⁻¹ raised to that, which understates the entropy of what is loosely bound.", "°C": [200, 300, 400], "forward": {"rev-vdW-DF2_zero_point_change_to_the_top_eV": -0.01, "rev-vdW-DF2_prefactor_over_the_top_at_300_°C_per_s": "1.5e+12", "log10_rate_constant_per_s": {"rev-vdW-DF2": [7.6, 8.4, 9.0], "r²SCAN+rVV10": [7.0, 7.9, 8.5], "optB88-vdW": [7.1, 8.0, 8.6], "RPBE": [8.2, 8.9, 9.4], "range": [1.2, 1.0, 0.9], "range_without_RPBE": [0.6, 0.5, 0.5]}}, "backward": {"rev-vdW-DF2_zero_point_change_to_the_top_eV": 0.0, "rev-vdW-DF2_prefactor_over_the_top_at_300_°C_per_s": "1.8e+12", "log10_rate_constant_per_s": {"rev-vdW-DF2": [10.5, 10.8, 11.0], "r²SCAN+rVV10": [10.2, 10.5, 10.8], "optB88-vdW": [10.9, 11.1, 11.3], "RPBE": [10.9, 11.1, 11.3], "range": [0.7, 0.6, 0.5], "range_without_RPBE": [0.7, 0.6, 0.5]}}}, "in_rev-vdW-DF2": {"apart": {"Ti(N(CH3)2)Cl2*": "Ti to 2 Si and 1 Ti; N to 1 Si", "Ti(N(CH3)2)Cl*": "Ti to 4 Si and 2 Ti; N to 1 Si", "Cl*": "Cl to 1 Si and 1 Ti"}, "along_the_path": {"before": {"eV_against_the_top_on_the_structures_mesh": -0.12, "parting_Ti1–Cl12_Å": 2.3, "bonded": "Ti to 3 Si and 2 Ti; N to 1 Si"}, "top": {"eV_against_the_top_on_the_structures_mesh": 0.0, "parting_Ti1–Cl12_Å": 3.05, "bonded": "Ti to 4 Si and 2 Ti; N to 1 Si; Cl to 1 Si"}, "after": {"eV_against_the_top_on_the_structures_mesh": -0.28, "parting_Ti1–Cl12_Å": 4.14, "bonded": "Ti to 4 Si and 2 Ti; N to 1 Si; Cl to 1 Si and 1 Ti"}}, "at_the_top": {"bonds_to_the_slab_Å": {"Ti1–Si(s)": [2.54, 2.67, 2.79, 3.15], "Ti1–Ti(s)": [3.0, 3.06], "N6–Si(s)": [1.87], "Cl12–Si(s)": [2.2]}, "own_bonds_Å": {"Ti1–N6": 2.18, "C2–N6": 1.49, "N6–C7": 1.48, "Ti1–Cl11": 2.26}, "bader_charge_e": -0.58, "bader_charges_e": {"Ti1": 1.43, "C2": 0.29, "N6": -1.39, "C7": 0.29, "Cl11": -0.59, "Cl12": -0.72}, "work_function_eV": {"clean": 4.68, "with_it": 4.68}, "d_band_centre_of_the_bonded_atoms_when_clean_eV": 1.08, "largest_move_of_a_slab_atom_Å": 0.35, "wavenumbers_cm-1": "55i 55 66 76 92 111 132 155 181 198 218 251 260 277 292 367 412 484 880 1005 1072 1094 1126 1200 1383 1409 1417 1428 1436 1446 2904 2915 2973 2993 3001 3026", "structure_Å": "Ti1 0.00 0.00 1.03; C2 -1.72 1.83 2.84; H3 -2.72 2.25 3.09; H4 -1.23 1.49 3.77; H5 -1.11 2.62 2.39; N6 -1.88 0.69 1.90; C7 -2.67 -0.38 2.55; H8 -3.65 0.01 2.87; H9 -2.83 -1.21 1.86; H10 -2.13 -0.76 3.44; Cl11 1.37 0.63 2.71; Cl12 0.43 -2.67 2.44; Ti(s) -0.78 0.07 -1.87; Ti(s) 2.18 -0.71 -1.00; Si(s) -1.60 -2.14 -0.64; Si(s) 1.10 1.63 -0.58; Si(s) 0.66 -2.47 0.26; Si(s) -2.35 1.24 0.19"}}, "run_times": ["a search for a fragment's poses with the learned potential PET-MAD (84 atoms): 584 s on 16 vCPUs (AMD EPYC).", "a search for a step's saddles with the learned potential PET-MAD (84 atoms): 808 s on 16 vCPUs (AMD EPYC).", "rev-vdW-DF2 search for a saddle and its ends in our DFT code, with the learned potential PET-MAD choosing the steps, 2 runs (84 atoms): 679 to 1,031 s each on 16 vCPUs (AMD EPYC).", "rev-vdW-DF2 relaxation of a slab in our DFT code (72 atoms): 25 s on 16 vCPUs (AMD EPYC).", "rev-vdW-DF2 single point on a slab in our DFT code, with a search for lower electronic states, 3 runs (72 to 84 atoms): 14 to 367 s each on 16 vCPUs (AMD EPYC).", "r²SCAN+rVV10 single point on a slab in our DFT code, with a search for lower electronic states, 2 runs (72 to 84 atoms): 85 to 185 s each on 16 vCPUs (AMD EPYC).", "optB88-vdW single point on a slab in our DFT code, with a search for lower electronic states, 2 runs (72 to 84 atoms): 27 to 66 s each on 16 vCPUs (AMD EPYC).", "RPBE single point on a slab in our DFT code, with a search for lower electronic states, 2 runs (72 to 84 atoms): 19 to 41 s each on 16 vCPUs (AMD EPYC).", "searches for saddles and their ends with a learned potential, and not DFT (84 atoms): 31 s on one shared H100.", "rev-vdW-DF2 force constants of an adsorbate by finite differences in our DFT code, 2 runs (84 atoms): 583 to 695 s each on 16 vCPUs (AMD EPYC)."]}